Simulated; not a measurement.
{"formula": "BaPd5Bi3", "space_group": "Cmcm", "property": "relaxed structure and formation energy", "method": {"name": "r²SCAN", "program": "dft", "known_error": "On compounds other than oxides and halides in our tests, it missed measured formation enthalpies by 0.06 eV per atom and volumes by 1.6% on average. Its competing phases and elements may have used any of our builds. Put on one zero, their energies agreed within 0.13 meV per atom in nine of ten, but about one magnetic run in fifty ended in another state."}, "notes": ["A learned potential took the relaxation's first steps, and DFT finished it. No distortion of lower symmetry was looked for, except any that an order of spins or orbitals brings, so the crystal may be unstable against one.", "The values with spin–orbit coupling rest on a further run, with no atom moved. All the others leave it out. In our tests on four compounds of Pb, formation energies lay 0.12 eV per atom below measured enthalpies on average without the coupling, and 0.03 below with it.", "The hull is built from a list of measured and predicted phases of these elements, in the same method. Most of those were relaxed by a learned potential and then loosely by DFT, which in a few left the potential's cell as it was.", "In our tests the cohesive energies of 22 transition metals missed by 0.4 eV per atom on average, and a compound carries its elements' errors in proportion.", "Without spin–orbit coupling, which lowers free atoms of Tl, Pb, Bi and Po, the cohesive energy is too high.", "The states at the Fermi level are averaged over about 0.1 eV.", "A label such as Pd1 counts that element's sites, in the structure's order.", "The formation energy is relative to bcc Ba, fcc Pd (ferromagnetic in r²SCAN, unlike the real metal; the moments lower that metal by about 10 meV per Pd atom) and rhombohedral Bi.", "Our list of phases has no other structure of this formula, so none was compared."], "values": {"formation_energy_eV_per_atom": -0.463, "energy_above_hull_meV_per_atom": 31, "cohesive_energy_eV_per_atom": 3.73, "band_gap_eV": 0.0, "states_at_fermi_level_per_eV_per_atom": 0.43, "unenhanced_sommerfeld_coefficient_mJ_per_K2_per_mol_of_atoms": 1.02, "density_g_per_cm3": 10.22, "volume_Å3_per_atom": 23.41, "magnetic_order": "none", "formation_energy_with_spin_orbit_eV_per_atom": -0.411, "band_gap_with_spin_orbit_eV": 0.0, "states_at_fermi_level_with_spin_orbit_per_eV_per_atom": 0.43, "dimensions_of_bonding": 3, "is_polar": false, "nearest_neighbours_Å": {"Pd–Bi": 2.69, "Pd–Pd": 2.82, "Ba–Bi": 3.65}, "neighbours": {"Ba": "7 Bi (4 at 3.65, 2 at 3.85 and 1 at 3.93 Å), 14 Pd at 3.85 to 4.33 Å and 2 Ba at 4.38 Å", "Pd1": "6 Pd (2 at 2.82 and 4 at 3.00 Å) and 4 Bi at 2.87 Å", "Pd2": "4 Bi (1 at 2.69, 1 at 2.73 and 2 at 2.79 Å), 5 Pd (1 at 2.82, 2 at 3.17 and 2 at 3.37 Å) and 2 Ba at 3.85 Å", "Pd3": "4 Bi (2 at 2.76 and 2 at 2.77 Å), 5 Pd (1 at 2.86, 2 at 3.00 and 2 at 3.17 Å) and 2 Ba at 4.03 Å", "Bi1": "6 Pd (2 at 2.73 and 4 at 2.76 Å) and 3 Ba (2 at 3.85 and 1 at 3.93 Å) [2 more Pd at 3.70 Å]", "Bi2": "7 Pd at 2.69 to 2.87 Å and 2 Ba at 3.65 Å"}, "shortest_distances_of_other_pairs_Å": {"Bi–Bi": 3.7}, "lowest_mixture_of_other_formulas": [{"formula": "BaPd2Bi2", "space_group": "P2_1/m", "share_of_atoms": 0.556, "formation_energy_eV_per_atom": -0.698, "structure_is_from": "the Materials Project"}, {"formula": "Pd3Bi", "space_group": "Pmma", "share_of_atoms": 0.444, "formation_energy_eV_per_atom": -0.239, "structure_is_from": "the Materials Project"}], "energy_above_that_mixture_meV_per_atom": 31}, "structure": {"cell": {"a": 4.377, "b": 14.183, "c": 13.575}, "sites": [["Ba", "4c", 0, 0.1726, 0.25], ["Pd", "4a", 0, 0, 0], ["Pd", "8f", 0, 0.1877, 0.5684], ["Pd", "8f", 0, 0.4567, 0.1446], ["Bi", "4c", 0, 0.8956, 0.25], ["Bi", "8f", 0, 0.3753, 0.5407]], "relaxed_in": "r²SCAN", "before_relaxation": {"source": "a calculated one from the Alexandria database", "space_group": "Cmcm", "cell": {"a": 4.447, "b": 14.256, "c": 13.687}, "sites": [["Ba", "4c", 0, 0.1825, 0.25], ["Pd", "4a", 0, 0, 0], ["Pd", "8f", 0, 0.1857, 0.5736], ["Pd", "8f", 0, 0.4606, 0.1439], ["Bi", "4c", 0, 0.9067, 0.25], ["Bi", "8f", 0, 0.3729, 0.5381]]}}, "notes_on_the_results": {"notes": ["No lower state came from starting with parallel spins."]}, "run_times": {"relaxation_and_ground_state": ["The learned potential PET-MAD, first guess at the structure, which DFT may not use (18 atoms): 14 s on 4 vCPUs (AMD EPYC).", "r²SCAN single point, 5 runs (18 atoms): from 31 s (80 k-points, light settings) to 93 s (240 k-points) on 4 vCPUs, summing to 4.5 min.", "r²SCAN relaxation (18 atoms, 96 k-points, 6 steps): 57 s on 4 vCPUs (AMD EPYC 9R45).", "r²SCAN single point with band energies (18 atoms, 108 k-points, bands at 130 k-points): 3 s on one H100 GPU.", "r²SCAN single point with density of states (18 atoms, 81 k-points, 648-point k-mesh for the density of states): 3.0 min on 4 vCPUs (Intel Xeon Platinum 8259CL).", "r²SCAN+SOC single point with density of states (18 atoms, 81 k-points, 648-point k-mesh for the density of states): 7 s on one H100 GPU.", "Together these used 35 vCPU-minutes and 10 s of an H100."]}}